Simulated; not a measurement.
{"formula": "Ag4HfSe4", "space_group": "I-42m", "property": "phonon spectrum", "method": {"name": "harmonic phonons by finite displacements in r²SCAN+rVV10", "program": "Our DFT code for the forces and phonopy 4.13 for the interpolation, with our own scripts for the force constants and sums", "known_error": "In our tests of r²SCAN, 11 of 136 crystals with a measured structure had an imaginary mode, and in 7 crystals whose lowest mode was at 20i to 73i cm⁻¹, VASP's lay within 9 cm⁻¹ of it."}, "notes": ["The force constants are from frozen waves at 4 distinct wavevectors, on a superlattice that is at least 12 Å across.", "The LO–TO splitting is from Born charges and ε∞ found by perturbation theory in our DFT code with r²SCAN.", "The optical frequencies at Γ are without the shift of the longitudinal modes.", "The zone's boundary is listed only where a wave doubles the cell.", "The dispersion's lines are in the reciprocal axes of the conventional cell, and run from Γ up to the wave that doubles the primitive cell. A point with * is interpolated, which is least sure for the lowest branches, and can make a real mode imaginary. At ζ = 0 the longitudinal modes have their shift for that direction.", "A negative frequency is an imaginary one.", "Wavevectors q are in the reciprocal axes of the conventional cell.", "The values leave out spin–orbit coupling.", "The remaining notes are on the crystal's structure and ground state.", "r²SCAN+rVV10 puts Cu's and Ag's filled d levels too high, so such a compound's gap is typically 0.6 to 1.1 eV too narrow, and can close."], "caution": "Some of these results are doubtful; see the notes after them.", "values": {"has_imaginary_modes": true, "most_imaginary_frequency_cm-1": -14, "most_imaginary_at": "q = (1/2, 1/2, 0)", "highest_frequency_cm-1": 251, "optical_frequencies_at_gamma_cm-1": [14, 14, 29, 62, 70, 70, 83, 88, 88, 102, 112, 112, 146, 146, 148, 148, 149, 156, 157, 157, 236, 239, 242, 242], "highest_longitudinal_frequency_at_gamma_cm-1": 251, "frequencies_at_zone_boundary_cm-1": {"q = (1/2, 1/2, 0)": [-14, 10, 14, 39, 41, 45, 64, 69, 79, 81, 84, 99, 105, 109, 112, 138, 139, 144, 152, 155, 156, 158, 161, 235, 242, 244, 245], "q = (1/2, 0, 1/2)": [6, 21, 24, 29, 37, 57, 65, 70, 74, 84, 89, 93, 101, 106, 110, 139, 141, 148, 149, 151, 154, 159, 162, 235, 240, 244, 247], "q = (0, 0, 1)": [14, 14, 22, 24, 24, 44, 69, 69, 77, 83, 90, 90, 97, 115, 115, 140, 140, 145, 150, 151, 154, 160, 160, 230, 242, 242, 249]}, "dispersion_cm-1": {"(ζ, 0, 0)": {"ζ = 0": [0, 0, 0, 14, 14, 29, 62, 70, 70, 83, 88, 89, 102, 112, 114, 146, 146, 148, 148, 149, 156, 157, 161, 236, 239, 242, 252], "ζ = 1/2*": [-2, 19, 25, 30, 42, 52, 66, 71, 74, 84, 90, 92, 102, 105, 110, 138, 144, 146, 149, 151, 153, 161, 161, 235, 239, 244, 246], "ζ = 7/12*": [-5, 21, 26, 29, 45, 48, 64, 74, 74, 83, 90, 94, 102, 104, 112, 138, 143, 145, 149, 151, 154, 161, 161, 234, 240, 245, 245], "ζ = 1": [14, 14, 22, 24, 24, 44, 69, 69, 77, 83, 90, 90, 97, 115, 115, 140, 140, 145, 150, 151, 154, 160, 160, 230, 242, 242, 249]}, "(ζ, ζ, 0)": {"ζ = 0": [0, 0, 0, 14, 14, 29, 62, 70, 70, 83, 88, 89, 102, 112, 114, 146, 146, 148, 148, 149, 156, 157, 161, 236, 239, 242, 252], "ζ = 1/4*": [12, 15, 21, 25, 31, 53, 62, 69, 71, 84, 84, 93, 106, 108, 109, 140, 143, 144, 151, 154, 154, 159, 160, 236, 239, 243, 248], "ζ = 1/2": [-14, 10, 14, 39, 41, 45, 64, 69, 79, 81, 84, 99, 105, 109, 112, 138, 139, 144, 152, 155, 156, 158, 161, 235, 242, 244, 245]}, "(0, 0, ζ)": {"ζ = 0": [0, 0, 0, 14, 14, 29, 62, 70, 70, 83, 88, 88, 106, 112, 112, 146, 146, 148, 149, 151, 156, 157, 157, 236, 242, 242, 248], "ζ = 1/2*": [9, 9, 20, 20, 26, 36, 63, 69, 69, 85, 89, 89, 102, 114, 114, 143, 143, 146, 150, 151, 155, 159, 159, 233, 242, 242, 249], "ζ = 1": [14, 14, 22, 24, 24, 44, 69, 69, 77, 83, 90, 90, 97, 115, 115, 140, 140, 145, 150, 151, 154, 160, 160, 230, 242, 242, 249]}}, "density_of_states": {"bin_width_cm-1": 20, "percent_of_modes": [8, 10, 4, 11, 11, 11, 3, 22, 4, 0, 0, 5, 10], "percent_imaginary": 0.4}, "mean_frequency_cm-1": null, "zero_point_energy_meV_per_atom": null, "vibrational_entropy_J_per_K_mol_atoms": null, "isochoric_heat_capacity_J_per_K_mol_atoms": null}, "structure": {"cell": {"a": 6.243, "c": 11.747}, "sites": [["Ag", "4c", 0, 0.5, 0], ["Ag", "4e", 0, 0, 0.2668], ["Hf", "2a", 0, 0, 0], ["Se", "8i", 0.2349, 0.2349, 0.125]], "relaxed_in": "r²SCAN+rVV10", "starting_structure": "a calculated one from the Alexandria database"}, "ground_state": {"method": "r²SCAN+rVV10", "program": "our DFT code", "energy_above_hull_meV_per_atom": 95, "magnetic_order": "none"}, "notes_on_the_results": {"notes": ["There are imaginary modes at 1 of the 4 wavevectors that were calculated. The lowest calculated mode is 14i cm⁻¹ at q = (1/2, 1/2, 0). It has 66% of its kinetic energy on Ag and 34% on Se, and moves the atoms mostly perpendicular to c. Ag moves furthest. So the crystal would probably distort at 0 K, unless zero-point motion prevents it. Heat can make such a structure stable, which harmonic phonons can't show.", "The sums over the modes don't count as values, since they need every mode to be real. With every imaginary mode, which is 0.4% of all, taken as a real one of the same size, the sums over the zone give a mean frequency of 116 cm⁻¹, a zero-point energy of 21.5 meV per atom, and at 298 K an entropy of 46.8 and a heat capacity of 24.1 J/(K·mol of atoms). The lowest gap in the spectrum runs from 115 to 138 cm⁻¹."]}, "run_times": {"this_property": ["Our DFT code, r²SCAN+rVV10 single point (9 atoms, 128 k-points): 24 s on 4 vCPUs (AMD EPYC).", "Our DFT code, r²SCAN+rVV10 single point, 39 runs: from 9 s (9 atoms, 128 k-points) to 46 s (18 atoms, 64 k-points) on 16 vCPUs (AMD EPYC), summing to 16 min.", "Our DFT code, r²SCAN DFPT permittivity and Born charges with their ground state (9 atoms, 75 k-points, further k-points of its own for the field's response): 24 s on 16 vCPUs (AMD EPYC).", "phonopy, phonon spectrum and thermal properties from given force constants (9 atoms): 3 s on 4 vCPUs (AMD EPYC).", "phonopy, phonon density of states from given force constants (9 atoms): 2 s on 4 vCPUs (AMD EPYC).", "phonopy, phonon dispersion from given force constants (9 atoms): 1 s on 4 vCPUs (AMD EPYC).", "Together these used 4.3 vCPU-hours."]}}